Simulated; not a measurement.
{"formula": "C4H7KO6", "space_group": "Cc", "property": "infrared spectrum", "method": {"name": "r²SCAN+rVV10, from the harmonic vibrations at Γ and the Born charges, with the response to a field in r²SCAN", "program": "dft", "known_error": "In our tests of r²SCAN on 200 measured infrared and Raman lines of 41 crystals, half of the frequencies were within 1.6% and nine in ten within 7%, soft ones worst, but no intensity was compared with a measurement."}, "notes": ["By symmetry, the optical modes are 52A′ + 53A″, seen in both Raman and infrared spectra.", "Only a few kinds of bond are examined in naming a mode's motion, so it may also stretch others.", "The lines are at their harmonic, transverse frequencies. Stability away from Γ wasn't calculated. Intensities are areas, averaged over directions and for a mole of the formula as it's written. A relative one has the largest as 100. Brackets give the direction of the field that is absorbed. Only the main shares of the kinetic energy are given.", "The remaining notes are on the crystal's structure and ground state.", "The gap in r²SCAN+rVV10 is typically 20 to 30% too narrow, by our tests."], "caution": "Some of these results are doubtful; see the notes after them.", "structure": {"cell": {"a": 10.377, "b": 10.303, "c": 7.541, "beta": 121.08}, "sites": [["K", "4a", 0.0027, 0.0634, 0.0018], ["H", "4a", 0.0326, 0.3095, 0.6596], ["H", "4a", 0.157, 0.4378, 0.6864], ["H", "4a", 0.1744, 0.3237, 0.2513], ["H", "4a", 0.2821, 0.0542, 0.7719], ["H", "4a", 0.3632, 0.2801, 0.7964], ["H", "4a", 0.3126, 0.104, 0.0829], ["H", "4a", 0.4237, 0.121, 0.325], ["C", "4a", 0.1488, 0.3436, 0.7464], ["C", "4a", 0.1865, 0.2313, 0.4896], ["C", "4a", 0.2026, 0.3565, 0.9753], ["C", "4a", 0.247, 0.2445, 0.7201], ["O", "4a", 0.1038, 0.142, 0.3868], ["O", "4a", 0.1055, 0.3313, 0.0279], ["O", "4a", 0.2263, 0.3273, 0.4145], ["O", "4a", 0.2367, 0.127, 0.8086], ["O", "4a", 0.3285, 0.082, 0.2189], ["O", "4a", 0.3352, 0.388, 0.0974]], "relaxed_in": "r²SCAN+rVV10", "starting_structure": "a measured one from the Crystallography Open Database"}, "values": {"infrared_active_lines": 105, "strongest_line_cm-1": 2129, "its_intensity_km_per_mol": 4585, "total_intensity_km_per_mol": 15707, "highest_polar_longitudinal_frequency_cm-1": 3510, "lines": [{"frequency_cm-1": 52, "symmetry": "A″ (∥ b)", "relative_intensity": 0, "raman_active": true, "kinetic_energy": "O 63%, C 25%"}, {"frequency_cm-1": 78, "symmetry": "A″ (∥ b)", "relative_intensity": 0, "raman_active": true, "kinetic_energy": "K 43%, O 40%"}, {"frequency_cm-1": 79, "symmetry": "A′ (⊥ b)", "relative_intensity": 0, "raman_active": true, "kinetic_energy": "O 45%, K 42%"}, {"frequency_cm-1": 87, "symmetry": "A′ (⊥ b)", "relative_intensity": 0, "raman_active": true, "kinetic_energy": "O 52%, K 29%, C 16%"}, {"frequency_cm-1": 95, "symmetry": "A″ (∥ b)", "relative_intensity": 0, "raman_active": true, "kinetic_energy": "O 52%, K 31%"}, {"frequency_cm-1": 100, "symmetry": "A′ (⊥ b)", "relative_intensity": 0, "raman_active": true, "kinetic_energy": "O 74%", "motion": "turns C₄H₅O₅ groups"}, {"frequency_cm-1": 103, "symmetry": "A″ (∥ b)", "relative_intensity": 0, "raman_active": true, "kinetic_energy": "O 72%, C 23%"}, {"frequency_cm-1": 106, "symmetry": "A′ (⊥ b)", "relative_intensity": 0, "raman_active": true, "kinetic_energy": "O 66%, C 23%", "motion": "bends C₄H₅O₅ groups"}, {"frequency_cm-1": 113, "symmetry": "A″ (∥ b)", "relative_intensity": 0, "raman_active": true, "kinetic_energy": "O 62%, K 31%"}, {"frequency_cm-1": 117, "symmetry": "A′ (⊥ b)", "relative_intensity": 0, "raman_active": true, "kinetic_energy": "O 86%"}, {"frequency_cm-1": 119, "symmetry": "A′ (⊥ b)", "relative_intensity": 0, "raman_active": true, "kinetic_energy": "O 54%, C 24%, K 15%"}, {"frequency_cm-1": 122, "symmetry": "A″ (∥ b)", "relative_intensity": 0, "raman_active": true, "kinetic_energy": "O 80%"}, {"frequency_cm-1": 129, "symmetry": "A′ (⊥ b)", "relative_intensity": 0, "raman_active": true, "kinetic_energy": "O 57%, K 35%"}, {"frequency_cm-1": 131, "symmetry": "A″ (∥ b)", "relative_intensity": 0, "raman_active": true, "kinetic_energy": "O 78%, C 16%"}, {"frequency_cm-1": 142, "symmetry": "A″ (∥ b)", "relative_intensity": 0, "raman_active": true, "kinetic_energy": "O 71%, K 23%"}, {"frequency_cm-1": 143, "symmetry": "A′ (⊥ b)", "relative_intensity": 0, "raman_active": true, "kinetic_energy": "O 73%, K 16%"}, {"frequency_cm-1": 150, "symmetry": "A″ (∥ b)", "relative_intensity": 0, "raman_active": true, "kinetic_energy": "O 60%, K 22%, C 16%"}, {"frequency_cm-1": 151, "symmetry": "A″ (∥ b)", "relative_intensity": 0, "raman_active": true, "kinetic_energy": "O 63%, C 23%"}, {"frequency_cm-1": 158, "symmetry": "A′ (⊥ b)", "relative_intensity": 0, "raman_active": true, "kinetic_energy": "O 82%"}, {"frequency_cm-1": 163, "symmetry": "A′ (⊥ b)", "relative_intensity": 0, "raman_active": true, "kinetic_energy": "O 63%, K 22%"}, {"frequency_cm-1": 164, "symmetry": "A″ (∥ b)", "relative_intensity": 0, "raman_active": true, "kinetic_energy": "K 58%, O 37%"}, {"frequency_cm-1": 182, "symmetry": "A″ (∥ b)", "relative_intensity": 0, "raman_active": true, "kinetic_energy": "O 54%, K 28%"}, {"frequency_cm-1": 183, "symmetry": "A′ (⊥ b)", "relative_intensity": 0, "raman_active": true, "kinetic_energy": "K 40%, O 38%, C 18%"}, {"frequency_cm-1": 194, "symmetry": "A′ (⊥ b)", "relative_intensity": 0, "raman_active": true, "kinetic_energy": "O 57%, K 28%"}, {"frequency_cm-1": 202, "symmetry": "A″ (∥ b)", "relative_intensity": 0, "raman_active": true, "kinetic_energy": "O 70%, K 19%"}, {"frequency_cm-1": 215, "symmetry": "A″ (∥ b)", "relative_intensity": 0, "raman_active": true, "kinetic_energy": "O 73%"}, {"frequency_cm-1": 227, "symmetry": "A′ (⊥ b)", "relative_intensity": 2, "raman_active": true, "kinetic_energy": "O 78%"}, {"frequency_cm-1": 290, "symmetry": "A′ (⊥ b)", "relative_intensity": 1, "raman_active": true, "kinetic_energy": "O 67%, C 25%", "motion": "bends C₄H₅O₅ groups"}, {"frequency_cm-1": 295, "symmetry": "A″ (∥ b)", "relative_intensity": 0, "raman_active": true, "kinetic_energy": "O 63%, C 26%", "motion": "bends C₄H₅O₅ groups"}, {"frequency_cm-1": 317, "symmetry": "A′ (⊥ b)", "relative_intensity": 0, "raman_active": true, "kinetic_energy": "O 75%, C 16%"}, {"frequency_cm-1": 318, "symmetry": "A″ (∥ b)", "relative_intensity": 0, "raman_active": true, "kinetic_energy": "O 72%, C 18%", "motion": "shifts H₂O groups"}, {"frequency_cm-1": 362, "symmetry": "A″ (∥ b)", "relative_intensity": 0, "raman_active": true, "kinetic_energy": "O 78%", "motion": "bends C₄H₅O₅ groups"}, {"frequency_cm-1": 367, "symmetry": "A′ (⊥ b)", "relative_intensity": 1, "raman_active": true, "kinetic_energy": "O 71%, C 16%", "motion": "bends C₄H₅O₅ groups"}, {"frequency_cm-1": 435, "symmetry": "A″ (∥ b)", "relative_intensity": 0, "raman_active": true, "kinetic_energy": "O 60%, H 26%", "motion": "bends C₄H₅O₅ groups"}, {"frequency_cm-1": 444, "symmetry": "A′ (⊥ b)", "relative_intensity": 0, "raman_active": true, "kinetic_energy": "O 65%, H 23%", "motion": "bends C₄H₅O₅ groups"}, {"frequency_cm-1": 495, "symmetry": "A′ (⊥ b)", "relative_intensity": 3, "raman_active": true, "kinetic_energy": "O 62%, C 20%, H 17%", "motion": "bends C₄H₅O₅ groups"}, {"frequency_cm-1": 497, "symmetry": "A″ (∥ b)", "relative_intensity": 0, "raman_active": true, "kinetic_energy": "O 61%, C 22%, H 17%", "motion": "bends C₄H₅O₅ groups"}, {"frequency_cm-1": 549, "symmetry": "A′ (⊥ b)", "relative_intensity": 0, "raman_active": true, "kinetic_energy": "O 59%, C 29%", "motion": "bends C₄H₅O₅ groups"}, {"frequency_cm-1": 554, "symmetry": "A″ (∥ b)", "relative_intensity": 0, "raman_active": true, "kinetic_energy": "O 60%, C 28%", "motion": "bends C₄H₅O₅ groups"}, {"frequency_cm-1": 630, "symmetry": "A′ (⊥ b)", "relative_intensity": 3, "raman_active": true, "kinetic_energy": "C 44%, O 35%, H 21%", "motion": "bends C₄H₅O₅ groups"}, {"frequency_cm-1": 631, "symmetry": "A″ (∥ b)", "relative_intensity": 0, "raman_active": true, "kinetic_energy": "C 47%, O 37%, H 16%", "motion": "bends C₄H₅O₅ groups"}, {"frequency_cm-1": 656, "symmetry": "A′ (⊥ b)", "relative_intensity": 2, "raman_active": true, "kinetic_energy": "H 86%", "motion": "turns H₂O groups"}, {"frequency_cm-1": 667, "symmetry": "A″ (∥ b)", "relative_intensity": 1, "raman_active": true, "kinetic_energy": "H 69%, O 16%", "motion": "turns H₂O groups"}, {"frequency_cm-1": 672, "symmetry": "A′ (⊥ b)", "relative_intensity": 3, "raman_active": true, "kinetic_energy": "O 44%, C 42%", "motion": "bends C₄H₅O₅ groups"}, {"frequency_cm-1": 673, "symmetry": "A″ (∥ b)", "relative_intensity": 1, "raman_active": true, "kinetic_energy": "H 52%, O 27%, C 21%"}, {"frequency_cm-1": 686, "symmetry": "A″ (∥ b)", "relative_intensity": 0, "raman_active": true, "kinetic_energy": "H 73%", "motion": "turns H₂O groups"}, {"frequency_cm-1": 704, "symmetry": "A′ (⊥ b)", "relative_intensity": 3, "raman_active": true, "kinetic_energy": "H 81%", "motion": "turns H₂O groups"}, {"frequency_cm-1": 734, "symmetry": "A″ (∥ b)", "relative_intensity": 0, "raman_active": true, "kinetic_energy": "H 77%", "motion": "turns H₂O groups"}, {"frequency_cm-1": 744, "symmetry": "A′ (⊥ b)", "relative_intensity": 0, "raman_active": true, "kinetic_energy": "H 71%, C 24%", "motion": "turns H₂O groups"}, {"frequency_cm-1": 748, "symmetry": "A″ (∥ b)", "relative_intensity": 0, "raman_active": true, "kinetic_energy": "C 51%, H 36%", "motion": "bends C₄H₅O₅ groups"}, {"frequency_cm-1": 757, "symmetry": "A′ (⊥ b)", "relative_intensity": 1, "raman_active": true, "kinetic_energy": "H 52%, C 35%", "motion": "bends C₄H₅O₅ groups"}, {"frequency_cm-1": 786, "symmetry": "A′ (⊥ b)", "relative_intensity": 0, "raman_active": true, "kinetic_energy": "O 48%, C 45%", "motion": "bends C₄H₅O₅ groups"}, {"frequency_cm-1": 788, "symmetry": "A″ (∥ b)", "relative_intensity": 0, "raman_active": true, "kinetic_energy": "O 48%, C 44%", "motion": "bends C₄H₅O₅ groups"}, {"frequency_cm-1": 902, "symmetry": "A″ (∥ b)", "relative_intensity": 0, "raman_active": true, "kinetic_energy": "C 42%, O 37%, H 21%"}, {"frequency_cm-1": 903, "symmetry": "A′ (⊥ b)", "relative_intensity": 1, "raman_active": true, "kinetic_energy": "C 42%, O 35%, H 22%"}, {"frequency_cm-1": 920, "symmetry": "A′ (⊥ b)", "relative_intensity": 0, "raman_active": true, "kinetic_energy": "C 50%, H 26%, O 25%"}, {"frequency_cm-1": 923, "symmetry": "A″ (∥ b)", "relative_intensity": 0, "raman_active": true, "kinetic_energy": "C 52%, H 24%, O 24%"}, {"frequency_cm-1": 970, "symmetry": "A″ (∥ b)", "relative_intensity": 0, "raman_active": true, "kinetic_energy": "C 40%, H 37%, O 23%"}, {"frequency_cm-1": 973, "symmetry": "A′ (⊥ b)", "relative_intensity": 3, "raman_active": true, "kinetic_energy": "H 69%, C 19%", "motion": "bends C₄H₅O₅ groups"}, {"frequency_cm-1": 984, "symmetry": "A′ (⊥ b)", "relative_intensity": 1, "raman_active": true, "kinetic_energy": "C 41%, H 40%, O 19%"}, {"frequency_cm-1": 1002, "symmetry": "A″ (∥ b)", "relative_intensity": 0, "raman_active": true, "kinetic_energy": "H 70%, C 22%", "motion": "bends C₄H₅O₅ groups"}, {"frequency_cm-1": 1053, "symmetry": "A′ (⊥ b)", "relative_intensity": 0, "raman_active": true, "kinetic_energy": "C 58%, H 36%", "motion": "bends C₄H₅O₅ groups"}, {"frequency_cm-1": 1058, "symmetry": "A″ (∥ b)", "relative_intensity": 0, "raman_active": true, "kinetic_energy": "C 55%, H 39%", "motion": "bends C₄H₅O₅ groups"}, {"frequency_cm-1": 1105, "symmetry": "A″ (∥ b)", "relative_intensity": 3, "raman_active": true, "kinetic_energy": "C 62%, O 25%", "motion": "stretches C–O"}, {"frequency_cm-1": 1106, "symmetry": "A′ (⊥ b)", "relative_intensity": 0, "raman_active": true, "kinetic_energy": "C 64%, O 24%", "motion": "stretches C–O"}, {"frequency_cm-1": 1176, "symmetry": "A′ (⊥ b)", "relative_intensity": 2, "raman_active": true, "kinetic_energy": "H 84%", "motion": "bends C₄H₅O₅ groups"}, {"frequency_cm-1": 1178, "symmetry": "A″ (∥ b)", "relative_intensity": 3, "raman_active": true, "kinetic_energy": "H 89%", "motion": "bends C₄H₅O₅ groups"}, {"frequency_cm-1": 1206, "symmetry": "A″ (∥ b)", "relative_intensity": 0, "raman_active": true, "kinetic_energy": "H 72%, C 21%", "motion": "bends C₄H₅O₅ groups"}, {"frequency_cm-1": 1208, "symmetry": "A′ (⊥ b)", "relative_intensity": 3, "raman_active": true, "kinetic_energy": "H 78%, C 16%", "motion": "bends C₄H₅O₅ groups"}, {"frequency_cm-1": 1247, "symmetry": "A″ (∥ b)", "relative_intensity": 0, "raman_active": true, "kinetic_energy": "H 67%, C 23%", "motion": "bends C₄H₅O₅ groups"}, {"frequency_cm-1": 1247, "symmetry": "A′ (⊥ b)", "relative_intensity": 0, "raman_active": true, "kinetic_energy": "H 71%, C 24%", "motion": "bends C₄H₅O₅ groups"}, {"frequency_cm-1": 1290, "symmetry": "A″ (∥ b)", "relative_intensity": 3, "raman_active": true, "kinetic_energy": "H 42%, C 36%, O 23%"}, {"frequency_cm-1": 1291, "symmetry": "A′ (⊥ b)", "relative_intensity": 26, "raman_active": true, "kinetic_energy": "H 38%, C 36%, O 26%"}, {"frequency_cm-1": 1312, "symmetry": "A′ (⊥ b)", "relative_intensity": 5, "raman_active": true, "kinetic_energy": "H 49%, C 36%", "motion": "bends C₄H₅O₅ groups"}, {"frequency_cm-1": 1321, "symmetry": "A″ (∥ b)", "relative_intensity": 0, "raman_active": true, "kinetic_energy": "H 53%, C 34%", "motion": "bends C₄H₅O₅ groups"}, {"frequency_cm-1": 1369, "symmetry": "A′ (⊥ b)", "relative_intensity": 8, "raman_active": true, "kinetic_energy": "H 68%, C 24%", "motion": "bends C₄H₅O₅ groups"}, {"frequency_cm-1": 1377, "symmetry": "A″ (∥ b)", "relative_intensity": 0, "raman_active": true, "kinetic_energy": "H 75%, C 20%", "motion": "bends C₄H₅O₅ groups"}, {"frequency_cm-1": 1405, "symmetry": "A″ (∥ b)", "relative_intensity": 0, "raman_active": true, "kinetic_energy": "C 55%, H 26%, O 19%", "motion": "stretches C–O"}, {"frequency_cm-1": 1409, "symmetry": "A′ (⊥ b)", "relative_intensity": 0, "raman_active": true, "kinetic_energy": "C 50%, H 34%, O 16%"}, {"frequency_cm-1": 1447, "symmetry": "A′ (⊥ b)", "relative_intensity": 0, "raman_active": true, "kinetic_energy": "H 89%", "motion": "bends C₄H₅O₅ groups"}, {"frequency_cm-1": 1448, "symmetry": "A″ (∥ b)", "relative_intensity": 0, "raman_active": true, "kinetic_energy": "H 87%", "motion": "bends C₄H₅O₅ groups"}, {"frequency_cm-1": 1456, "symmetry": "A′ (⊥ b)", "relative_intensity": 0, "raman_active": true, "kinetic_energy": "H 83%", "motion": "bends C₄H₅O₅ groups"}, {"frequency_cm-1": 1467, "symmetry": "A″ (∥ b)", "relative_intensity": 2, "raman_active": true, "kinetic_energy": "H 84%", "motion": "bends C₄H₅O₅ groups"}, {"frequency_cm-1": 1514, "symmetry": "A′ (⊥ b)", "relative_intensity": 0, "raman_active": true, "kinetic_energy": "H 73%, C 21%", "motion": "bends C₄H₅O₅ groups"}, {"frequency_cm-1": 1515, "symmetry": "A″ (∥ b)", "relative_intensity": 0, "raman_active": true, "kinetic_energy": "H 73%, C 21%", "motion": "bends C₄H₅O₅ groups"}, {"frequency_cm-1": 1593, "symmetry": "A′ (⊥ b)", "relative_intensity": 19, "raman_active": true, "kinetic_energy": "C 60%, O 29%", "motion": "stretches C–O antisymmetrically"}, {"frequency_cm-1": 1603, "symmetry": "A″ (∥ b)", "relative_intensity": 5, "raman_active": true, "kinetic_energy": "C 59%, O 28%", "motion": "stretches C–O antisymmetrically"}, {"frequency_cm-1": 1658, "symmetry": "A′ (⊥ b)", "relative_intensity": 3, "raman_active": true, "kinetic_energy": "H 91%", "motion": "bends H₂O groups"}, {"frequency_cm-1": 1659, "symmetry": "A″ (∥ b)", "relative_intensity": 4, "raman_active": true, "kinetic_energy": "H 82%", "motion": "bends H₂O groups"}, {"frequency_cm-1": 1700, "symmetry": "A′ (⊥ b)", "relative_intensity": 0, "raman_active": true, "kinetic_energy": "C 65%, O 31%", "motion": "stretches C–O"}, {"frequency_cm-1": 1709, "symmetry": "A″ (∥ b)", "relative_intensity": 6, "raman_active": true, "kinetic_energy": "C 59%, O 29%", "motion": "stretches C–O"}, {"frequency_cm-1": 2129, "symmetry": "A′ (⊥ b)", "relative_intensity": 100, "raman_active": true, "kinetic_energy": "H 83%", "motion": "stretches O–H"}, {"frequency_cm-1": 2143, "symmetry": "A″ (∥ b)", "relative_intensity": 1, "raman_active": true, "kinetic_energy": "H 83%", "motion": "stretches O–H"}, {"frequency_cm-1": 3022, "symmetry": "A′ (⊥ b)", "relative_intensity": 0, "raman_active": true, "kinetic_energy": "H 93%", "motion": "stretches C–H"}, {"frequency_cm-1": 3023, "symmetry": "A″ (∥ b)", "relative_intensity": 0, "raman_active": true, "kinetic_energy": "H 93%", "motion": "stretches C–H"}, {"frequency_cm-1": 3047, "symmetry": "A′ (⊥ b)", "relative_intensity": 0, "raman_active": true, "kinetic_energy": "H 95%", "motion": "stretches C–H symmetrically"}, {"frequency_cm-1": 3047, "symmetry": "A″ (∥ b)", "relative_intensity": 0, "raman_active": true, "kinetic_energy": "H 95%", "motion": "stretches C–H symmetrically"}, {"frequency_cm-1": 3058, "symmetry": "A′ (⊥ b)", "relative_intensity": 19, "raman_active": true, "kinetic_energy": "H 93%", "motion": "stretches O–H"}, {"frequency_cm-1": 3094, "symmetry": "A″ (∥ b)", "relative_intensity": 38, "raman_active": true, "kinetic_energy": "H 93%", "motion": "stretches O–H"}, {"frequency_cm-1": 3109, "symmetry": "A″ (∥ b)", "relative_intensity": 1, "raman_active": true, "kinetic_energy": "H 91%", "motion": "stretches C–H antisymmetrically"}, {"frequency_cm-1": 3109, "symmetry": "A′ (⊥ b)", "relative_intensity": 0, "raman_active": true, "kinetic_energy": "H 90%", "motion": "stretches C–H antisymmetrically"}, {"frequency_cm-1": 3413, "symmetry": "A′ (⊥ b)", "relative_intensity": 17, "raman_active": true, "kinetic_energy": "H 95%", "motion": "stretches O–H"}, {"frequency_cm-1": 3420, "symmetry": "A″ (∥ b)", "relative_intensity": 0, "raman_active": true, "kinetic_energy": "H 95%", "motion": "stretches O–H"}, {"frequency_cm-1": 3487, "symmetry": "A′ (⊥ b)", "relative_intensity": 24, "raman_active": true, "kinetic_energy": "H 93%", "motion": "stretches O–H"}, {"frequency_cm-1": 3491, "symmetry": "A″ (∥ b)", "relative_intensity": 1, "raman_active": true, "kinetic_energy": "H 93%", "motion": "stretches O–H"}]}, "ground_state": {"method": "r²SCAN+rVV10", "program": "dft", "energy_above_hull_meV_per_atom": 103, "magnetic_order": "none"}, "notes_on_the_results": {"notes": ["The Born charges, as means over directions and each element's atoms, are 1.25 for K, 0.42 for H, 0.88 for C and −1.28 for O. A line's dipole needn't follow from the mean Born charges, since their principal values run from −0.07 to 2.42 for H, from −0.59 to 2.70 for C and from −2.73 to −0.40 for O.", "A proton lies in a short hydrogen bond, which harmonic vibrations describe poorly."]}, "run_times": {"this_property": ["r²SCAN+rVV10 finite-difference Γ-point phonons with their ground state (36 atoms, 32 k-points): 8.0 min on 16 vCPUs (Intel Xeon).", "r²SCAN DFPT permittivity and Born charges with their ground state (36 atoms, 32 k-points, further k-points of its own for the field's response): 14 s on 16 vCPUs (AMD EPYC).", "Together these used 2.2 vCPU-hours."]}}